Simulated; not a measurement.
{"material": "amorphous In₅₃Sn₃₃Ga₁₄ oxide", "family": "amorphous oxide semiconductors", "design": {"base": "In", "second": "Sn", "second_percent": 33, "third": "Ga", "third_percent": 14, "fourth": null, "fourth_percent": 0}, "nominal_atomic_percent": {"Ga": 5.25, "In": 19.89, "O": 62.48, "Sn": 12.38}, "method": "The learned potential PET-MAD-S 1.6 cooled 6 melts of about 98 atoms (starting temperature 3400 to 4200 K) at 76 to 830 K/ps, with its pressure corrected to DFT's, to 45% of their starting temperature, and then to 300 K in a few ps. r²SCAN+rVV10 then relaxed each glass's atoms and volume at 0 K. Springs kept the hot anions from pairing. So fast a quench leaves more disorder than a real glass has, and the composition may really crystallise or unmix. VASP then calculated the cells in r²SCAN+rVV10 at one k-point, without spin. A cell counts as relaxed if no force is over 0.15 eV/Å. A learned potential proposes how the ions follow a strain or a field, and directions in which it slides are pinned. That can leave one cell's modulus a fifth too high. The moduli are Voigt's averages, an upper bound. Neighbours are counted within 1.32 times the cation's usual distance to its three nearest anions, and their means are over the cations. The mean bond length averages each kind of bond's median. The formation energy is from the elements' crystals and molecules, whose runs had their own cutoff and k-meshes, with no correction. The electrons' responses are plain r²SCAN's. ε∞ is from our DFT code, by perturbation theory on a 3×3×3 mesh, with the cells as VASP had relaxed them. The ions' part of κ is VASP's, with Born charges from a finite field at one k-point. The spectrum is VASP's, of independent electrons on a 3×3×3 mesh, with the empty bands raised by HSE06's shift. Tauc's line is fitted where α is 30,000 to 200,000 per cm, and no gap is given where it ends well below the cells' lowest transitions. The index is at 633 nm, from our DFT code's ε∞, with that spectrum's dispersion.", "check_against_measurements": {"summary": "Against measurements on dense films and bulk glasses of oxides and oxynitrides, this method's mean error, and its root-mean-square error in a change, were: density 1% low and 5% (45 cases); Young's modulus 18% low and 21% (29 cases); index 1% high and 3% (34 cases); dielectric constant κ 3% low and 37% (76 cases); Tauc gap 13% low and 23% (31 cases, and 1 with no value). Over amorphous materials of all sorts, they were 1% high and 2% for 50 bond lengths, and 1% high and 13% for 53 coordination numbers. No formation energy or thermal conductivity was compared. Those cases had ε∞ from VASP's finite field at one k-point, so the index and κ with our DFT code's ε∞ haven't been compared with measurements.", "properties": {"density": {"bar": "met", "least_change_taken_as_resolved": "12%"}, "Young's modulus": {"bar": "missed, with an error in a change of 21% (23% among films), against a bar of 11% and 64% for predicting no change", "least_change_taken_as_resolved": "26%"}, "refractive index": {"bar": "missed, with an error in a change of 4.1% among films, against a bar of 3.5% and 19% for predicting no change", "least_change_taken_as_resolved": "7%"}, "dielectric constant κ": {"bar": "missed, with an error in a change of 37% (45% among films), against a bar of 15% and 90% for predicting no change", "least_change_taken_as_resolved": "57%"}, "mean bond length": {"bar": "missed, with an error in a change of 2.7% among films, against a bar of 2% and 22% for predicting no change", "least_change_taken_as_resolved": "4%"}, "mean coordination number": {"bar": "missed, with an error in a change of 13% (15% among films), against a bar of 10% and 69% for predicting no change", "least_change_taken_as_resolved": "17%"}}}, "density_g_per_cm3": {"mean": 6.551, "standard_error": 0.062, "cells": 6}, "youngs_modulus_gpa": {"mean": 107.922, "standard_error": 5.123, "cells": 6}, "refractive_index": {"mean": 2.148, "standard_error": 0.004, "cells": 4}, "static_dielectric_constant": {"mean": 16.019, "standard_error": 0.53, "cells": 4}, "mean_coordination": {"mean": 5.579, "standard_error": 0.063, "cells": 6}, "mean_bond_length_angstrom": {"mean": 2.093, "standard_error": 0.006, "cells": 6}, "formation_energy_ev_per_atom": {"mean": -1.796, "standard_error": 0.007, "cells": 6}, "reuss_lower_bound_on_youngs_modulus_gpa": 91.882, "neighbours": {"Ga": {"O": {"number": 4.677, "median_distance_angstrom": 1.896}}, "In": {"O": {"number": 5.726, "median_distance_angstrom": 2.158}}, "O": {"Ga": {"number": 0.394, "median_distance_angstrom": 1.896}, "In": {"number": 1.821, "median_distance_angstrom": 2.158}, "Sn": {"number": 1.136, "median_distance_angstrom": 2.058}}, "Sn": {"O": {"number": 5.726, "median_distance_angstrom": 2.058}}}, "notes_on_the_results": {"remarks": ["1 of the 6 melts showed Bragg peaks at first, and ended amorphous only when cooled again, faster.", "HSE06's highest filled and lowest empty levels at Γ, which may be a defect's, lie 2.23, 2.11, 2.39, 2.16 eV apart in the cells. It puts the six levels on each side of the gap 1.09 eV further apart, on average, than r²SCAN does.", "No Tauc gap is given, since the fitted line ends below the cells' lowest transitions.", "The cells' own indices are 2.159, 2.139, 2.144, 2.151, and those cells' mean density is 6.610 g/cm³."]}, "run_times": ["r²SCAN response to a field in our DFT code, 4 runs (96 to 104 atoms): 28 to 31 s each on one H100."]}